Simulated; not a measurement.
{"formula": "K3CaHAs2O8", "space_group": "C2/m", "property": "elastic stiffness", "method": {"name": "r²SCAN, from the stresses under strains of about 1% with the atoms relaxed, at 0 K", "program": "dft", "known_error": "In our tests of r²SCAN on semiconductors and insulators without moments, the bulk modulus was typically 6% from the measured one (167 crystals), and the shear modulus 4%, mostly too high (57)."}, "notes": ["The constants are the independent ones, in Voigt's notation, with x along a and y in the plane of a and b.", "The first three moduli are a polycrystal's, as Hill's means of Reuss's and Voigt's bounds, and they give the sound speeds and the Debye temperature. The hydrostatic bulk modulus is a single crystal's, in the limit of zero pressure. The minimum conductivity is Cahill's estimate of what vibrations alone would carry in the same solid fully disordered, at high temperature, and isn't the crystal's.", "An elastically stable crystal can still have unstable vibrations.", "The remaining notes are on the crystal's structure and ground state.", "The gap in r²SCAN is typically 20 to 30% too narrow, by our tests."], "values": {"bulk_modulus_GPa": 52.8, "shear_modulus_GPa": 29.1, "young_modulus_GPa": 73.8, "poisson_ratio": 0.27, "elastically_stable": true, "elastic_constants_GPa": {"C11": 107, "C12": 29.3, "C13": 36.1, "C22": 105, "C23": 20.6, "C33": 94.8, "C44": 16.8, "C55": 40.1, "C66": 27.6, "C15": 15.0, "C25": -6.7, "C35": 3.5, "C46": -5.4}, "density_g_per_cm3": 3.19, "hydrostatic_bulk_modulus_GPa": 52.5, "bulk_modulus_bounds_GPa": [52.5, 53.1], "shear_modulus_bounds_GPa": [26.7, 31.6], "universal_anisotropy_index": 0.93, "bulk_over_shear_modulus": 1.81, "young_moduli_along_x_y_z_GPa": [82.3, 92.3, 81.4], "linear_compressibilities_along_x_y_z_per_TPa": [5.38, 6.54, 7.13], "longitudinal_sound_speed_km_per_s": 5.36, "transverse_sound_speed_km_per_s": 3.02, "mean_sound_speed_km_per_s": 3.36, "debye_temperature_K": 404, "minimum_lattice_thermal_conductivity_W_per_m_K": 1.0}, "structure": {"cell": {"a": 10.191, "b": 5.899, "c": 7.564, "beta": 94.18}, "sites": [["K", "2a", 0, 0, 0], ["K", "4i", 0.335, 0, 0.3178], ["Ca", "2c", 0, 0, 0.5], ["H", "2b", 0, 0.5, 0], ["As", "4i", 0.3342, 0, 0.7558], ["O", "4i", 0.1695, 0, 0.7281], ["O", "4i", 0.3813, 0, 0.9781], ["O", "8j", 0.1025, 0.2668, 0.3347]], "relaxed_in": "r²SCAN", "starting_structure": "a calculated one from the Open Quantum Materials Database"}, "ground_state": {"method": "r²SCAN", "program": "dft", "energy_above_hull_meV_per_atom": 0, "magnetic_order": "none"}, "run_times": {"this_property": ["r²SCAN relaxation in a fixed cell for the elastic constants, 9 runs (15 atoms, 84 k-points): from 9 s (6 steps) to 53 s (7 steps) on 16 vCPUs, summing to 3.6 min."]}}